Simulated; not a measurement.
{"formula": "In2Se3", "space_group": "P-3m1", "property": "orbital make-up of the electronic states", "method": {"name": "r²SCAN+rVV10, with Löwdin's projections of the states", "program": "our DFT code", "known_error": "In our tests on 61 crystals, our DFT code and VASP agreed within 0.05 eV on a centre and 1 point on a share nine times in ten, but another choice of orbitals often changes a share by 10 to 60% of itself, and typically moves a centre by 0.1 eV, or by 0.3 for an early metal's d and 0.7 for a metal's p."}, "notes": ["Our DFT code projects the states on free atoms' orbitals, made orthogonal by Löwdin's method, and our own script averages over energy, so counts and shares are approximate.", "A shell's centre is the mean energy of the middle 80% of its filled states, over all its element's atoms, and its marks are the means around their 10% and 90% points. Its count includes its share of the bonds, so a formally empty shell has one too.", "Energies are from the valence-band top, and states are counted down to −17 eV. A shell may have gaps between its marks, so its centre is a mean and needn't be a level. Weight in a distant band can pull a mark far out, and the centre too.", "The shares of the highest filled and the lowest empty state are means over any states that are degenerate with them. Those within 0.3 eV can differ, since a flatter band nearby can outweigh that state.", "The rest of the states lies in shells that aren't named, such as most elements' outer s, or in no orbital, as between the atoms.", "These states are calculated without spin–orbit coupling, which would split In 5p and Se 4p.", "The remaining notes are on the crystal's structure and ground state.", "A real form can lie above another if it is made at high pressure or temperature. DFT can also misrank two forms, as r²SCAN puts rutile above anatase, and hcp Co above bcc."], "caution": "The crystal's structure or ground state is in some doubt; see the notes after the results.", "values": {"filled_shells": {"In 5s": {"electrons_per_atom": 1.0, "centre_eV": -5.52, "lower_mark_eV": -11.1, "upper_mark_eV": -3.2}, "In 5p": {"electrons_per_atom": 1.6, "centre_eV": null, "lower_mark_eV": null, "upper_mark_eV": -1.3}, "Se 4p": {"electrons_per_atom": 4.5, "centre_eV": -2.03, "lower_mark_eV": -5.0, "upper_mark_eV": -0.4}}, "shares_within_0.3_eV_of_the_valence_band_top_percent": {"Se 4p": 96, "In 5p": 2, "the rest": 2}, "shares_within_0.3_eV_of_the_conduction_band_bottom_percent": {"In 5s": 42, "Se 4p": 33, "In 5p": 21, "the rest": 5}, "shares_of_the_highest_filled_state_percent": {"Se 4p": 97, "the rest": 2}, "shares_of_the_lowest_empty_state_percent": {"In 5s": 44, "Se 4p": 30, "In 5p": 22, "the rest": 4}}, "structure": {"cell": {"a": 3.955, "c": 9.548}, "sites": [["In", "2d", "1/3", "2/3", 0.1947], ["Se", "1a", 0, 0, 0], ["Se", "2d", "1/3", "2/3", 0.6661]], "relaxed_in": "r²SCAN+rVV10", "starting_structure": "a calculated one from the Materials Project"}, "ground_state": {"method": "r²SCAN+rVV10", "program": "our DFT code", "energy_above_hull_meV_per_atom": 20, "magnetic_order": "none"}, "notes_on_the_results": {"notes": ["Part of In 5p lies far down, among the s bands, which pull its lower mark down to −12.7 eV, and can pull its centre too, which comes out at −5.28 eV, so neither is given as a value.", "The remaining notes are on the crystal's structure and ground state.", "The crystal lies 20 meV per atom above another structure of this formula, one built by analogy with a form of In₂S₃, in space group I4_1/amd.", "In r²SCAN+rVV10, a gap as narrow as this crystal's is often half the real one, or less."]}, "run_times": {"this_property": ["Our DFT code, r²SCAN+rVV10 single point with density of states (5 atoms, 243 k-points, 1,536-point k-mesh for the density of states): 10 s on 16 vCPUs (AMD EPYC)."]}}